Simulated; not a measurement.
{"formula": "C20H24CuN18O8", "space_group": "P-1", "property": "vacancy", "of": {"defect": "N vacancy", "charge": 0}, "method": {"name": "r²SCAN+rVV10 supercell, relaxed in a fixed cell", "program": "dft", "known_error": "In 25 pure metals the vacancy's energy was 0.3 eV from the measured one on average and up to 1.1 eV off, and five vacancies other than O's in compounds with a gap were 0.2 to 1.1 eV too low; no alloy or metallic compound was checked, and of magnetic compounds only two oxides, whose O vacancies were 0.3 and 0.9 eV too high."}, "notes": ["Only the neutral defect was calculated, though in a crystal with a gap a charged one may cost less.", "An element's sites are numbered in the order in which the structure lists them.", "The remaining notes are on the crystal's structure and ground state.", "Without a U, the gap in r²SCAN+rVV10 of a compound with moments on an open d shell can be several times too narrow.", "r²SCAN+rVV10 can choose the wrong magnetic order, or give one to a crystal that really has none."], "caution": "Some of these results are doubtful; see the notes after them.", "structure": {"cell": {"a": 7.737, "b": 9.461, "c": 10.692, "alpha": 76.54, "beta": 67.53, "gamma": 71.57}, "sites": [["Cu", "1a", 0, 0, 0], ["C", "2i", 0.1268, 0.5048, 0.6436], ["C", "2i", 0.1617, 0.3778, 0.5845], ["C", "2i", 0.2056, 0.6234, 0.5667], ["C", "2i", 0.2335, 0.8099, 0.1796], ["C", "2i", 0.2769, 0.3685, 0.4485], ["C", "2i", 0.3029, 0.2368, 0.3816], ["C", "2i", 0.3252, 0.613, 0.4312], ["C", "2i", 0.3619, 0.485, 0.3732], ["C", "2i", 0.4014, 0.8426, 0.821], ["C", "2i", 0.4189, 0.7364, 0.3472], ["O", "2i", 0.0637, 0.2399, 0.9252], ["O", "2i", 0.2255, 0.5497, 0.9212], ["O", "2i", 0.3058, 0.4792, 0.1046], ["O", "2i", 0.3774, 0.3184, 0.966], ["N", "2i", 0.1707, 0.9402, 0.1124], ["N", "2i", 0.2108, 0.9651, 0.7072], ["N", "2i", 0.2099, 0.0474, 0.1536], ["N", "2i", 0.2237, 0.9256, 0.8341], ["N", "2i", 0.3027, 0.4497, 0.9976], ["N", "2i", 0.2945, 0.9864, 0.2425], ["N", "2i", 0.3101, 0.838, 0.2606], ["N", "2i", 0.373, 0.9092, 0.6194], ["N", "2i", 0.4943, 0.8323, 0.6886], ["H", "2i", 0.0431, 0.6863, 0.0205], ["H", "2i", 0.0399, 0.5094, 0.7502], ["H", "2i", 0.1021, 0.2845, 0.6453], ["H", "2i", 0.1762, 0.249, 0.9396], ["H", "2i", 0.1782, 0.7226, 0.6127], ["H", "2i", 0.2277, 0.7006, 0.1689], ["H", "2i", 0.2346, 0.2717, 0.3032], ["H", "2i", 0.2421, 0.1494, 0.4555], ["H", "2i", 0.4265, 0.8078, 0.4105], ["H", "2i", 0.4586, 0.4759, 0.2688], ["H", "2i", 0.4662, 0.791, 0.8998], ["H", "2i", 0.4364, 0.3095, 0.7211]], "relaxed_in": "r²SCAN+rVV10", "starting_structure": "a measured one from the Crystallography Open Database"}, "values": {"formation_energy_with_its_atom_put_in_its_element_eV": null, "element_as": null, "change_of_net_moment_muB": null}, "ground_state": {"method": "r²SCAN+rVV10", "program": "dft", "energy_above_hull_meV_per_atom": 383, "magnetic_order": "ferromagnetic", "kind_of_order_is_decided_in_this_method": false}, "notes_on_the_results": {"notes": ["Those differ slightly, which adds to the error of any difference between the runs, and can by itself fail a check.", "Its energy isn't settled. Of the 90 atoms over 5.0 Å away, it moves 12 by more than the 0.5 Å that is allowed. The largest such move is H's 0.83 Å, so the supercell may be too small for it, or the crystal unstable. In a supercell of 142 atoms that repeats every 10.2 Å, the calculation gave 0.27 eV for the vacancy on N6, against N₂ molecules. The cell's net moment changed by −1.00 μB. A lone vacancy's energy in this crystal may be very different, so nothing here counts as a value. A learned potential (PET-OMat) finds the crystal itself ready to distort, which may be its own error, so DFT started from the undistorted crystal. Other minima weren't looked for, and one may be lower.", "The remaining notes are on the crystal's structure and ground state.", "Its volume ends 5% smaller than in the measured structure from which it began. The calculation leaves out thermal and zero-point expansion.", "The magnetic order is undecided, since the lowest states are too close to rank with confidence. The spins lie 7.7 Å or more apart and hardly couple, so they would be paramagnetic at all but the lowest temperatures."]}, "run_times": {"this_property": ["Choice of a supercell: 2 s on 16 vCPUs (Intel Xeon).", "The learned potential PET-OMat, relaxations of a supercell with a vacancy (141 atoms, 9 defect positions): 5.8 min on 16 vCPUs (AMD EPYC).", "r²SCAN+rVV10 relaxation in a fixed cell, 8 runs (6 k-points, spin-polarised): from 47 s (141 atoms, 2 steps) to 8.5 min (141 atoms, 49 steps) on 16 vCPUs (AMD EPYC), summing to 32 min.", "r²SCAN+rVV10 relaxation in a fixed cell, 3 runs (141 atoms, 6 k-points, spin-polarised): from 40 min (24 steps) to 80 min (47 steps) on 16 vCPUs (AMD EPYC), summing to 3.1 h.", "r²SCAN+rVV10 single point, 6 runs (spin-polarised): from 16 s (71 atoms, 12 k-points) to 1.7 min (142 atoms, 18 k-points) on 16 vCPUs (AMD EPYC), summing to 5.9 min.", "Together these used 62 vCPU-hours.", "Its runs, timed or not, include those on the perfect crystal, but not any shared ones behind its element's energy."]}}